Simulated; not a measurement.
{"formula": "Lu2W3O12", "space_group": "C2/c", "property": "large polarons", "method": {"name": "r²SCAN, by Fröhlich's model and Feynman's solution of it, from the band masses, the Born charges and the vibrations at Γ", "program": "dft", "known_error": "In our tests on six simple semiconductors and halides, the electrons' coupling lay within 20% of the value that follows from measurements in five (listed by Devreese, arXiv:cond-mat/0004497) and was half of it in CuCl (whose measured phonon we took from memory), and holes, edges of d or f bands and compounds of Pb, Bi or Po weren't tested."}, "notes": ["Spin–orbit coupling is left out. Where an edge is made of the levels of W, other than s levels, it can change that carrier's mass severalfold, and the other values change with the mass.", "r²SCAN puts lutetium's filled 4f level too high, which may make the holes too heavy. In our tests on 66 wide-gap oxides of Lu, their conductivity mass in r²SCAN was typically 1.5 times that on HSE06's bands, and in 20 it was over twice that.", "Masses are in electron masses, at the polar phonons' energy from each band edge, and α is the Fröhlich coupling. The model leaves out short-range forces, which can trap a carrier whatever its α.", "Here k is in the reciprocal vectors of the cell that is given.", "The remaining notes are on the crystal's structure and ground state.", "In a wide-gap oxide of Ti, V, Nb, Ta, Mo or W, the gap in r²SCAN is typically 0 to 15% below the measured edge of absorption, by our tests."], "values": {"electron_frohlich_coupling": 4.82, "electron_polaron_binding_meV": 296, "electron_polaron_mass_m_e": 15, "hole_frohlich_coupling": 5.31, "hole_polaron_binding_meV": 329, "hole_polaron_mass_m_e": null, "mean_longitudinal_polar_phonon_meV": 57}, "structure": {"cell": {"a": 7.497, "b": 11.179, "c": 11.154, "beta": 109.21}, "sites": [["Lu", "8f", 0.1661, 0.1234, 0.0919], ["W", "4e", 0, 0.8699, 0.25], ["W", "8f", 0.1478, 0.3902, 0.5548], ["O", "8f", 0.0517, 0.2806, 0.4399], ["O", "8f", 0.0636, 0.4618, 0.9217], ["O", "8f", 0.1307, 0.0483, 0.4575], ["O", "8f", 0.1304, 0.2073, 0.8954], ["O", "8f", 0.1726, 0.0379, 0.7216], ["O", "8f", 0.2243, 0.3147, 0.7048]], "relaxed_in": "r²SCAN", "starting_structure": "a calculated one from the Materials Project"}, "ground_state": {"method": "r²SCAN", "program": "dft", "energy_above_hull_meV_per_atom": 0, "magnetic_order": "none"}, "notes_on_the_results": {"notes": ["ε∞ is 4.01 and ε₀ is 11.4, and 1/ε∞ − 1/ε₀, as a mean over directions, is 0.161. The longitudinal polar modes that screen most lie between 24 and 113 meV. One mean stands for them only roughly.", "Electrons, at Γ: the conductivity mass is 3.6, and α uses ⟨√m⟩² = 3.4. Summed over the polar modes, α is 4.82, and with a mean phonon of 57 meV the length √(ħ/2mω) is 4.4 Å. The polaron is bound by 296 meV, and its mass is 15. With the band's anisotropy, the coupling adds to the polaron's mass, to first order, as α = 5.37 would in a round band. By direction and band, the masses run from about 2.0 to 8.9 or more, so one mass stands for them only roughly. So heavy a carrier, with so short a length, may really be a small polaron, which this model doesn't describe. Another valley at the zone-boundary point k = (0, 1, 0), 0.06 eV further from the gap, is left out.", "Holes, at a point near k = (0.26, 1, 0.12): the conductivity mass is 4.9, and α uses ⟨√m⟩² = 4.1. Summed over the polar modes, α is 5.31, and with a mean phonon of 57 meV the length √(ħ/2mω) is 4.0 Å. The polaron is bound by 329 meV, and its mass is 24. With the band's anisotropy, the coupling adds to the polaron's mass, to first order, as α = 5.58 would in a round band. The polaron's mass counts as no value, since at so strong a coupling it rises steeply with any error in α, and the carrier may trap itself. Another valley at Γ, 0.06 eV further from the gap, is left out.", "Each band within 0.12 eV of an edge is calculated out to 0.4 Å⁻¹ from it, and interpolated smoothly between the calculated directions. The conductivity mass is from the carriers' mean squared speed in those bands, by Boltzmann's weights. Their kT is set to two fifths of the phonons' energy, so that a parabolic band's current would be carried at that energy.", "For the coupling and the range of masses, a band is taken as a parabola in each direction, which understates α and the polaron's mass where it flattens further out. Where it doesn't reach the phonons' energy, the parabola is fitted where it comes nearest to that, and is rough. In the coupling, a split-off band counts by its Boltzmann factor at 300 K, or is left out if it's over 0.04 eV away and flat in some direction. A polaron's mass is the conductivity mass times the factor that Feynman's whole solution gives for the ellipsoid that best fits its band."]}, "run_times": {"this_property": ["r²SCAN DFPT Γ-point phonons, permittivity and Born charges with their ground state (34 atoms, 24 k-points, further k-points of its own for the field's response): 3.0 min on 16 vCPUs (Intel Xeon).", "r²SCAN single point with band energies, 6 runs (34 atoms, 24 k-points): from 10 s (bands at 5 k-points) to 68 s (bands at 197 k-points) on 16 vCPUs (Intel Xeon), summing to 2.8 min.", "r²SCAN single point with band energies (34 atoms, 24 k-points, bands at 1 k-point): 30 s on 4 vCPUs (Intel Xeon).", "Together these used 93 vCPU-minutes."]}}